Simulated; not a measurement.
{"material": "BiOBr on In₂Se₃-oct", "family": "stacked monolayers of unlike semiconductors", "design": {"first": "In2Se3-oct", "second": "BiOBr"}, "what": "The band offsets of one monolayer on another. The barrier for an electron is the second sheet's conduction edge less the first's, and for a hole the first's valence edge less the second's. Where a sheet's two faces are of different elements, the one named last faces the other sheet. A polar sheet's free structure may be given either way up. No sheet's stability was tested. Structures are Cartesian, in Å.", "method": "Each free sheet is relaxed in r²SCAN+rVV10 within its structure type, after a rough relaxation in PBEsol. Its band edges against the vacuum are HSE06's, with r²SCAN's shift by spin–orbit coupling. A slightly strained common cell, relaxed in r²SCAN+rVV10, adds the dipole that joining makes. It stands for a twisted or incommensurate stack, on which the spacing and binding depend. The sheets' mixing of states and screening of each other are left out, as are excitons, and an alloy is one ordered cell. All is in VASP, without spin polarisation.", "check_against_measurements": {"summary": "No barrier for electrons was scored against a measurement in this family. Five between dichalcogenides of Mo, W or Pt were missed by 0.07 eV on average (Baranowski 2017, Li 2021, Catanzaro 2023, Zhao 2024, Zhang 2025). The one that was found for another sheet, from MoS₂ into BN, is converted from two measurements for holes that disagree (Xing 2020, Huberich 2026), and the calculation is 1.3 eV under their mean. The barrier for holes failed its check, mostly through doubtful measurements that it missed by up to 2.8 eV, as from WSe₂ into SnS₂ (Zribi 2019). It was 0.4 to 0.5 eV too small into BN from three dichalcogenides (Ulstrup 2019, Sushko 2020, Magorrian 2022), and 0.4 too large from MoSe₂ into PbI₂ (Xiao 2020). From WS₂ into GaS it is 0.97 eV, against 0.58 for stoichiometric GaS and 0.92 for a sulphur-poor film (Lu 2021). The least change below is a guess from those misses. No binding energy was checked.", "properties": {"barrier for electrons": {"bar": "unchecked", "least_change_taken_as_resolved": "0.6 eV"}}, "failed": {"barrier for holes": "an error in a change of 1.12 eV, against a bar of 0.35 and 1.07 for predicting no change, mostly through three doubtful measurements among nine"}}, "caution": "Some of these results are doubtful; see the notes after them.", "first": {"name": "In2Se3-oct", "formula": "In2Se3", "structure_type": "the polar α form, whose octahedral In is nearer the other sheet for oct, and whose tetrahedral In for tet", "edges_against_the_facing_vacuum_eV": {"r2SCAN": {"valence": -6.705, "conduction": -5.499}, "HSE06": {"valence": -6.989, "conduction": -5.432}, "HSE06_with_spin_orbit_shift": {"valence": -6.934, "conduction": -5.43}}, "edges_in_this_cell's_zone": ["Γ", "Γ"], "gap_eV": 1.504, "least_direct_gap_eV": 1.504, "vacuum_rise_from_far_to_facing_side_eV": 1.433, "before_relaxing": {"symbols": ["Se", "In", "Se", "In", "Se"], "cell": [[4.0348, 0.0, 0.0], [-2.0174, 3.494239, 0.0], [0.0, 0.0, 20.217328]], "positions": [[0.0, 0.0, 7.0], [0.0, 2.329493, 8.199109], [0.0, 2.329493, 10.819109], [2.0174, 1.164746, 12.018218], [0.0, 0.0, 13.217328]]}, "relaxed": {"symbols": ["Se", "In", "Se", "In", "Se"], "cell": [[4.032916, 0.0, 0.0], [-2.016458, 3.492607, 0.0], [0.0, 0.0, 20.744168]], "positions": [[0.0, 0.0, 7.0], [-0.0, 2.328405, 8.237844], [-0.0, 2.328405, 10.748834], [2.016458, 1.164202, 12.42927], [0.0, 0.0, 13.744168]]}}, "second": {"name": "BiOBr", "formula": "BiOBr", "structure_type": "square, like PbFCl", "edges_against_the_facing_vacuum_eV": {"r2SCAN": {"valence": -7.564, "conduction": -4.671}, "HSE06": {"valence": -7.965, "conduction": -4.554}, "HSE06_with_spin_orbit_shift": {"valence": -7.905, "conduction": -4.822}}, "edges_in_this_cell's_zone": ["0.43 Å⁻¹ from Γ", "Γ"], "gap_eV": 3.083, "least_direct_gap_eV": 3.576, "vacuum_rise_from_far_to_facing_side_eV": 0.0, "before_relaxing": {"symbols": ["Br", "Bi", "O", "O", "Bi", "Br"], "cell": [[3.876, 0.0, 0.0], [0.0, 3.876, 0.0], [0.0, 0.0, 19.5568]], "positions": [[0.0, 1.938, 7.0], [1.938, 0.0, 8.57], [0.0, 0.0, 9.7784], [1.938, 1.938, 9.7784], [0.0, 1.938, 10.9868], [1.938, 0.0, 12.5568]]}, "relaxed": {"symbols": ["Br", "Bi", "O", "O", "Bi", "Br"], "cell": [[3.898325, 0.0, 0.0], [0.0, 3.898325, 0.0], [0.0, 0.0, 19.696938]], "positions": [[0.0, 1.949162, 7.0], [1.949162, 0.0, 8.593389], [0.0, 0.0, 9.848469], [1.949162, 1.949162, 9.848469], [0.0, 1.949162, 11.103549], [1.949162, 0.0, 12.696938]]}}, "alignment": "type I, with both carriers lowest in In₂Se₃-oct", "barriers_from_first_into_second_eV": {"electron": 0.536, "hole": 1.043}, "stack": {"principal_strains": [[0.0116, -0.0165], [0.0174, -0.0112]], "spacing_A": 3.456, "rigid_binding_meV_per_A2": 11.45, "rise_of_second_sheet_by_the_dipole_eV": -0.072, "before_relaxing": {"symbols": ["Se", "In", "Se", "In", "Se", "Se", "In", "Se", "In", "Se", "Se", "In", "Se", "In", "Se", "Se", "In", "Se", "In", "Se", "Se", "In", "Se", "In", "Se", "Se", "In", "Se", "In", "Se", "Se", "In", "Se", "In", "Se", "Se", "In", "Se", "In", "Se", "Se", "In", "Se", "In", "Se", "Se", "In", "Se", "In", "Se", "Se", "In", "Se", "In", "Se", "Se", "In", "Se", "In", "Se", "Br", "Bi", "O", "O", "Bi", "Br", "Br", "Bi", "O", "O", "Bi", "Br", "Br", "Bi", "O", "O", "Bi", "Br", "Br", "Bi", "O", "O", "Bi", "Br", "Br", "Bi", "O", "O", "Bi", "Br", "Br", "Bi", "O", "O", "Bi", "Br", "Br", "Bi", "O", "O", "Bi", "Br", "Br", "Bi", "O", "O", "Bi", "Br", "Br", "Bi", "O", "O", "Bi", "Br", "Br", "Bi", "O", "O", "Bi", "Br", "Br", "Bi", "O", "O", "Bi", "Br"], "cell": [[12.213703, 0.0, 0.0], [-3.863859, 13.768418, 0.0], [0.0, 0.0, 29.753106]], "positions": [[6.262383, 10.326313, 7.0], [6.227821, 8.031577, 8.237844], [6.227821, 8.031577, 10.748834], [4.209485, 9.178945, 12.42927], [6.262383, 10.326313, 13.744168], [8.246156, 6.884209, 7.0], [8.211594, 4.589472, 8.237844], [8.211594, 4.589472, 10.748834], [6.193258, 5.736841, 12.42927], [8.246156, 6.884209, 13.744168], [10.22993, 3.442104, 7.0], [10.195367, 1.147368, 8.237844], [10.195367, 1.147368, 10.748834], [8.177031, 2.294737, 12.42927], [10.22993, 3.442104, 13.744168], [2.191149, 10.326313, 7.0], [2.156586, 8.031577, 8.237844], [2.156586, 8.031577, 10.748834], [0.13825, 9.178945, 12.42927], [2.191149, 10.326313, 13.744168], [4.174922, 6.884209, 7.0], [4.140359, 4.589472, 8.237844], [4.140359, 4.589472, 10.748834], [2.122024, 5.736841, 12.42927], [4.174922, 6.884209, 13.744168], [6.158695, 3.442104, 7.0], [6.124133, 1.147368, 8.237844], [6.124133, 1.147368, 10.748834], [4.105797, 2.294737, 12.42927], [6.158695, 3.442104, 13.744168], [8.142469, 0.0, 7.0], [4.244047, 11.473681, 8.237844], [4.244047, 11.473681, 10.748834], [2.225711, 12.62105, 12.42927], [8.142469, 0.0, 13.744168], [-1.880086, 10.326313, 7.0], [-1.914648, 8.031577, 8.237844], [-1.914648, 8.031577, 10.748834], [8.280719, 9.178945, 12.42927], [-1.880086, 10.326313, 13.744168], [0.103688, 6.884209, 7.0], [0.069125, 4.589472, 8.237844], [0.069125, 4.589472, 10.748834], [10.264492, 5.736841, 12.42927], [0.103688, 6.884209, 13.744168], [2.087461, 3.442104, 7.0], [2.052898, 1.147368, 8.237844], [2.052898, 1.147368, 10.748834], [0.034563, 2.294737, 12.42927], [2.087461, 3.442104, 13.744168], [4.071234, 0.0, 7.0], [0.172813, 11.473681, 8.237844], [0.172813, 11.473681, 10.748834], [-1.845523, 12.62105, 12.42927], [4.071234, 0.0, 13.744168], [0.0, 0.0, 7.0], [8.315282, 11.473681, 8.237844], [8.315282, 11.473681, 10.748834], [6.296946, 12.62105, 12.42927], [0.0, 0.0, 13.744168], [9.42488, 3.299186, 22.753106], [8.167192, 5.802534, 21.159717], [10.008327, 5.176697, 19.904637], [7.583746, 3.925023, 19.904637], [9.42488, 3.299186, 18.649557], [8.167192, 5.802534, 17.056168], [4.394128, 13.312581, 22.753106], [7.000299, 2.047511, 21.159717], [8.841433, 1.421674, 19.904637], [6.416852, 0.17, 19.904637], [4.394128, 13.312581, 18.649557], [7.000299, 2.047511, 17.056168], [6.909504, 8.305884, 22.753106], [5.651816, 10.809232, 21.159717], [7.492951, 10.183395, 19.904637], [5.06837, 8.931721, 19.904637], [6.909504, 8.305884, 18.649557], [5.651816, 10.809232, 17.056168], [5.74261, 4.550861, 22.753106], [4.484923, 7.054209, 21.159717], [6.326057, 6.428372, 19.904637], [3.901476, 5.176698, 19.904637], [5.74261, 4.550861, 18.649557], [4.484923, 7.054209, 17.056168], [4.575717, 0.795838, 22.753106], [3.318029, 3.299186, 21.159717], [5.159163, 2.673349, 19.904637], [2.734582, 1.421675, 19.904637], [4.575717, 0.795838, 18.649557], [3.318029, 3.299186, 17.056168], [3.227234, 9.557558, 22.753106], [1.969546, 12.060906, 21.159717], [3.810681, 11.435069, 19.904637], [1.3861, 10.183395, 19.904637], [3.227234, 9.557558, 18.649557], [1.969546, 12.060906, 17.056168], [2.060341, 5.802535, 22.753106], [0.802653, 8.305883, 21.159717], [2.643787, 7.680046, 19.904637], [0.219206, 6.428372, 19.904637], [2.060341, 5.802535, 18.649557], [0.802653, 8.305883, 17.056168], [0.893447, 2.047512, 22.753106], [-0.364241, 4.55086, 21.159717], [1.476894, 3.925023, 19.904637], [11.266016, 2.673349, 19.904637], [0.893447, 2.047512, 18.649557], [-0.364241, 4.55086, 17.056168], [8.076398, 12.060907, 22.753106], [10.682569, 0.795837, 21.159717], [0.31, 0.17, 19.904637], [6.235263, 12.686744, 19.904637], [8.076398, 12.060907, 18.649557], [10.682569, 0.795837, 17.056168], [-0.455036, 10.809232, 22.753106], [-1.712723, 13.31258, 21.159717], [0.128411, 12.686743, 19.904637], [-2.29617, 11.435069, 19.904637], [-0.455036, 10.809232, 18.649557], [-1.712723, 13.31258, 17.056168], [-1.621929, 7.054209, 22.753106], [9.334086, 9.557557, 21.159717], [-1.038483, 8.93172, 19.904637], [8.750639, 7.680046, 19.904637], [-1.621929, 7.054209, 18.649557], [9.334086, 9.557557, 17.056168]]}, "relaxed": {"symbols": ["Se", "In", "Se", "In", "Se", "Se", "In", "Se", "In", "Se", "Se", "In", "Se", "In", "Se", "Se", "In", "Se", "In", "Se", "Se", "In", "Se", "In", "Se", "Se", "In", "Se", "In", "Se", "Se", "In", "Se", "In", "Se", "Se", "In", "Se", "In", "Se", "Se", "In", "Se", "In", "Se", "Se", "In", "Se", "In", "Se", "Se", "In", "Se", "In", "Se", "Se", "In", "Se", "In", "Se", "Br", "Bi", "O", "O", "Bi", "Br", "Br", "Bi", "O", "O", "Bi", "Br", "Br", "Bi", "O", "O", "Bi", "Br", "Br", "Bi", "O", "O", "Bi", "Br", "Br", "Bi", "O", "O", "Bi", "Br", "Br", "Bi", "O", "O", "Bi", "Br", "Br", "Bi", "O", "O", "Bi", "Br", "Br", "Bi", "O", "O", "Bi", "Br", "Br", "Bi", "O", "O", "Bi", "Br", "Br", "Bi", "O", "O", "Bi", "Br", "Br", "Bi", "O", "O", "Bi", "Br"], "cell": [[12.213703, 0.0, 0.0], [-3.863859, 13.768418, 0.0], [0.0, 0.0, 29.894338]], "positions": [[6.267719, 10.335312, 7.003149], [6.218065, 8.017666, 8.244747], [6.229762, 8.035696, 10.750519], [4.214355, 9.187254, 12.430524], [6.267655, 10.310625, 13.740323], [8.25279, 6.894208, 7.00319], [8.206084, 4.579675, 8.24583], [8.213708, 4.592096, 10.757412], [6.200939, 5.745832, 12.430583], [8.241724, 6.890948, 13.748201], [10.234667, 3.449383, 7.001679], [10.185784, 1.1342, 8.247344], [10.195896, 1.153052, 10.759513], [8.177799, 2.301779, 12.449748], [10.216928, 3.431737, 13.768841], [2.197298, 10.334671, 7.00098], [2.145698, 8.018539, 8.245118], [2.155208, 8.036985, 10.753454], [0.145433, 9.185137, 12.44014], [2.193119, 10.310451, 13.763222], [4.178958, 6.89195, 7.002361], [4.130625, 4.576037, 8.245522], [4.142589, 4.591434, 10.753253], [2.119861, 5.741129, 12.430207], [4.161761, 6.872054, 13.73095], [6.165322, 3.452367, 7.003983], [6.119213, 1.137637, 8.247196], [6.126435, 1.151488, 10.760481], [4.110044, 2.305144, 12.441562], [6.148453, 3.447135, 13.763219], [8.148268, 0.008273, 7.002582], [4.234678, 11.45972, 8.246953], [4.244022, 11.481331, 10.757746], [2.2296, 12.628457, 12.449402], [4.276559, 13.755888, 13.773399], [-1.873148, 10.337469, 7.003731], [-1.919788, 8.021124, 8.244941], [-1.913175, 8.035257, 10.754221], [8.293454, 9.190039, 12.428618], [-1.872431, 10.328053, 13.753472], [0.108493, 6.891435, 7.0], [0.058662, 4.57671, 8.245429], [0.068229, 4.592813, 10.755137], [10.267301, 5.742181, 12.440947], [0.093539, 6.870386, 13.75773], [2.091881, 3.449822, 7.003278], [2.044388, 1.134523, 8.247804], [2.055598, 1.151983, 10.75781], [0.034498, 2.299809, 12.442235], [2.069558, 3.433695, 13.752625], [4.078129, 0.011381, 7.004612], [0.168319, 11.463644, 8.24643], [0.174704, 11.479412, 10.757479], [-1.83693, 12.633685, 12.440173], [0.208753, 13.768364, 13.768766], [0.005508, 0.009108, 7.003854], [8.306823, 11.460468, 8.246677], [8.317848, 11.480487, 10.754545], [6.304323, 12.630815, 12.442576], [8.348659, 13.756564, 13.762219], [9.426233, 3.2985, 22.89366], [8.166079, 5.801035, 21.294855], [10.01107, 5.176064, 20.039692], [7.584866, 3.922008, 20.054255], [9.424109, 3.297521, 18.789176], [8.165894, 5.78317, 17.22156], [4.392915, 13.313315, 22.893649], [7.000849, 2.04718, 21.295045], [8.841387, 1.422001, 20.040356], [6.415059, 0.170271, 20.053412], [4.394304, 13.313639, 18.788176], [7.005915, 2.040545, 17.206861], [6.910868, 8.304587, 22.893437], [5.651307, 10.8088, 21.294202], [7.493792, 10.183583, 20.042088], [5.068744, 8.932918, 20.056131], [6.911039, 8.305529, 18.796622], [5.637463, 10.820319, 17.233008], [5.74232, 4.550456, 22.894338], [4.484966, 7.053986, 21.293963], [6.329184, 6.427392, 20.043891], [3.901191, 5.175177, 20.055296], [5.74263, 4.54744, 18.793314], [4.495232, 7.05908, 17.247069], [4.5737, 0.79539, 22.893846], [3.319033, 3.298503, 21.294635], [5.159838, 2.670909, 20.042698], [2.732795, 1.420185, 20.051182], [4.578036, 0.794194, 18.789432], [3.33523, 3.297266, 17.215159], [3.22556, 9.556893, 22.894122], [1.971438, 12.062147, 21.295097], [3.808512, 11.436067, 20.042719], [1.384498, 10.184783, 20.052857], [3.225862, 9.559392, 18.794036], [1.966944, 12.069205, 17.201823], [2.061031, 5.80286, 22.89301], [0.803277, 8.305591, 21.295596], [2.642568, 7.680183, 20.042367], [0.220791, 6.428741, 20.050967], [2.058161, 5.801119, 18.794974], [0.8067, 8.317353, 17.204343], [0.893267, 2.04722, 22.893447], [-0.365995, 4.549798, 21.29543], [1.476949, 3.925331, 20.037849], [11.268203, 2.672059, 20.052438], [0.892562, 2.046954, 18.791951], [-0.355384, 4.553865, 17.19618], [8.077898, 12.059436, 22.892925], [10.681219, 0.794785, 21.294441], [0.309699, 0.170108, 20.038352], [6.235771, 12.687228, 20.053679], [8.077878, 12.062797, 18.793434], [10.675932, 0.799628, 17.200812], [-0.454702, 10.809104, 22.893144], [-1.710895, 13.312774, 21.294479], [0.12754, 12.684946, 20.037839], [-2.296201, 11.435037, 20.051497], [-0.452577, 10.80938, 18.7913], [-1.717419, 13.308713, 17.197999], [-1.620246, 7.052741, 22.893187], [9.334092, 9.558008, 21.295152], [-1.038228, 8.9309, 20.038312], [8.752515, 7.677682, 20.054467], [-1.62224, 7.053656, 18.793238], [9.318577, 9.545731, 17.212722]]}}, "notes_on_the_results": {"warnings": ["One barrier is too near zero for this method to settle the type of alignment."]}, "run_times": ["r²SCAN+rVV10 relaxation of a free sheet in VASP, on 8×8 k-points, 2 runs (5 to 6 atoms): 520 to 721 s each on 16 vCPUs (AMD EPYC).", "r²SCAN and HSE06 bands of a free sheet in VASP, on 12×12 k-points, 2 runs (5 to 6 atoms): 525 to 623 s each on 16 vCPUs (Intel Xeon).", "r²SCAN bands of a free sheet with spin–orbit coupling in VASP, on 24×24 k-points, 2 runs (5 to 6 atoms): 733 to 746 s each on 16 vCPUs (AMD EPYC).", "r²SCAN+rVV10 search for the stack's spacing in VASP, on 2×2 k-points (126 atoms): 6,451 s on 60 vCPUs (AMD EPYC).", "r²SCAN+rVV10 relaxation of the stack in VASP, on 2×2 k-points, 2 runs (126 atoms): 3,389 to 5,641 s each on 60 vCPUs (AMD EPYC).", "r²SCAN+rVV10 energy and dipole of the stack in VASP, on 2×2 k-points (126 atoms): 2,646 s on 60 vCPUs (AMD EPYC).", "r²SCAN+rVV10 energy and dipole of the stack's lower sheet in VASP, on 2×2 k-points (60 atoms): 971 s on 60 vCPUs (AMD EPYC).", "r²SCAN+rVV10 energy and dipole of the stack's upper sheet in VASP, on 2×2 k-points (66 atoms): 1,406 s on 60 vCPUs (AMD EPYC)."]}